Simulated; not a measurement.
{"formula": "Sr2Ta2O7", "space_group": "Cmc2_1", "property": "orbital make-up of the electronic states", "method": {"name": "r²SCAN, with Löwdin's projections of the states", "program": "our DFT code", "known_error": "In our tests on 61 crystals, our DFT code and VASP agreed within 0.05 eV on a centre and 1 point on a share nine times in ten, but another choice of orbitals often changes a share by 10 to 60% of itself, and typically moves a centre by 0.1 eV, or by 0.3 for an early metal's d and 0.7 for a metal's p."}, "notes": ["Our DFT code projects the states on free atoms' orbitals, made orthogonal by Löwdin's method, and our own script averages over energy, so counts and shares are approximate.", "A shell's centre is the mean energy of the middle 80% of its filled states, over all its element's atoms, and its marks are the means around their 10% and 90% points. Its count includes its share of the bonds, so a formally empty shell has one too.", "What a shell has below the lowest energy that is counted, as in the 2s bands of N, O and F, is left out, so its count can be short.", "Energies are from the valence-band top, and states are counted down to −12 eV. A shell may have gaps between its marks, so its centre is a mean and needn't be a level. Weight in a distant band can pull a mark far out, and the centre too.", "The shares of the highest filled and the lowest empty state are means over any states that are degenerate with them. Those within 0.3 eV can differ, since a flatter band nearby can outweigh that state.", "The rest of the states lies in shells that aren't named, such as most elements' outer s, or in no orbital, as between the atoms. Most metals' empty p shells aren't projected on, so their neighbours' counts and shares take in part of that weight.", "The empty d shell of Sr is projected on for the shares, and not for the counts.", "The d shell of Sr is wide enough to take in part of the neighbours' states, so its weight in the filled states can be too high.", "These states are calculated without spin–orbit coupling, which would split Ta 5d.", "The remaining notes are on the crystal's structure and ground state.", "In a wide-gap oxide of Ti, V, Nb, Ta, Mo or W, the gap in r²SCAN is typically 0 to 15% below the measured edge of absorption, by our tests."], "values": {"filled_shells": {"Ta 5d": {"electrons_per_atom": 2.4, "centre_eV": -3.56, "lower_mark_eV": -4.9, "upper_mark_eV": -2.0}, "O 2p": {"electrons_per_atom": 5.0, "centre_eV": -2.14, "lower_mark_eV": -4.4, "upper_mark_eV": -0.6}}, "shares_within_0.3_eV_of_the_valence_band_top_percent": {"O 2p": 98, "Sr 4d": 1, "the rest": 1}, "shares_within_0.3_eV_of_the_conduction_band_bottom_percent": {"Ta 5d": 80, "O 2p": 16, "Sr 4d": 2, "the rest": 2}, "shares_of_the_highest_filled_state_percent": {"O 2p": 98, "Sr 4d": 1, "the rest": 1}, "shares_of_the_lowest_empty_state_percent": {"Ta 5d": 83, "O 2p": 13, "Sr 4d": 3, "the rest": 1}}, "structure": {"cell": {"a": 3.959, "b": 27.291, "c": 5.7}, "sites": [["Sr", "4a", 0, 0.0533, 0], ["Sr", "4a", 0, 0.2133, 0.4835], ["Ta", "4a", 0, 0.3402, 0.4918], ["Ta", "4a", 0, 0.4449, 0.9975], ["O", "4a", 0, 0.0471, 0.501], ["O", "4a", 0, 0.1494, 0.9979], ["O", "4a", 0, 0.292, 0.7231], ["O", "4a", 0, 0.2954, 0.2468], ["O", "4a", 0, 0.3985, 0.7515], ["O", "4a", 0, 0.403, 0.267], ["O", "4a", 0, 0.4978, 0.7411]], "relaxed_in": "r²SCAN", "starting_structure": "a calculated one from the Materials Project"}, "ground_state": {"method": "r²SCAN", "program": "our DFT code", "energy_above_hull_meV_per_atom": 0, "magnetic_order": "none"}, "run_times": {"this_property": ["Our DFT code, r²SCAN single point with density of states, 2 runs (22 atoms, 245 k-points, 1,960-point k-mesh for the density of states): 4.2 to 4.6 min each on 16 vCPUs (Intel Xeon).", "Of these, the runs added for the analysis of the shells used 74 vCPU-minutes.", "Of these, the runs added for the analysis of the band edges used 68 vCPU-minutes."]}}